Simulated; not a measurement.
{"series": "Responses to fields and strains: HfO2 with n Si on cation sites, in a cell of 32 formula units, as a (111) film at -2% strain", "what_changes": "the number n", "about": "These values are gathered from the members' own records, and the series may have further members that aren't given here. A pair of members is compared in the methods that have both. The methods disagree on it if two put it in opposite orders, each by more than any stated margin, and it's otherwise too close to tell if one is within that margin. Signs are counted likewise. A percentage is null where the mean size is within the margin. Agreement between methods doesn't show that they're right.", "quantities": [{"quantity": "the polar phase's static permittivity normal to the film", "methods_and_checks": ["DFT, for one domain at 0 K, from structures that the learned potential PET-MAD proposed. Each functional has its own relaxations. Against measurements, the static permittivity of stress-free cells in r²SCAN+rVV10 had errors of −31 to +145% (8 values) in HfO2 and its alloys and −11 to +27% (6 values) in ZrO2 and its alloys."], "members": [{"member": "n = 0 (Hf32O64)", "r²SCAN+rVV10": 21.3, "r²SCAN": 21.9, "PBEsol": 22.6, "LDA": 21.4}, {"member": "n = 2 (Hf30Si2O64)", "r²SCAN+rVV10": 24.6, "r²SCAN": 25.2, "PBEsol": 26.3, "LDA": 24.9}], "agreement": {"margin": 0.2, "all methods": {"on_each_member's_sign": {"agree": 2, "disagree": 0}, "on_each_pair's_order": {"agree": 1, "disagree": 0}}, "r²SCAN against r²SCAN+rVV10": {"on_each_member's_sign": {"agree": 2, "disagree": 0}, "on_each_pair's_order": {"agree": 1, "disagree": 0}, "mean_difference": 0.6, "mean_absolute_difference_as_percent_of_the_mean_size": 2.6, "mean_absolute_difference_in_changes_between_members_as_percent_of_their_mean_size": 0.0}, "PBEsol against r²SCAN+rVV10": {"on_each_member's_sign": {"agree": 2, "disagree": 0}, "on_each_pair's_order": {"agree": 1, "disagree": 0}, "mean_difference": 1.5, "mean_absolute_difference_as_percent_of_the_mean_size": 6.5, "mean_absolute_difference_in_changes_between_members_as_percent_of_their_mean_size": 12.1}, "LDA against r²SCAN+rVV10": {"on_each_member's_sign": {"agree": 2, "disagree": 0}, "on_each_pair's_order": {"agree": 1, "disagree": 0}, "mean_difference": 0.2, "mean_absolute_difference_as_percent_of_the_mean_size": 0.9, "mean_absolute_difference_in_changes_between_members_as_percent_of_their_mean_size": 6.1}}}, {"quantity": "the polar phase's e33, in C/m²", "methods_and_checks": ["DFT, for one domain at 0 K, from structures that the learned potential PET-MAD proposed. Each functional has its own relaxations. Signs are for an axis along the polarisation, as counted from the fluorite structure. This quantity wasn't checked against measurements in HfO2 or ZrO2."], "members": [{"member": "n = 0 (Hf32O64)", "r²SCAN+rVV10": -1.75, "r²SCAN": -1.55, "PBEsol": -1.67, "LDA": -1.88}, {"member": "n = 2 (Hf30Si2O64)", "r²SCAN+rVV10": -2.17, "r²SCAN": -2.07, "PBEsol": -2.13, "LDA": -2.22}], "agreement": {"margin": 0.015, "all methods": {"on_each_member's_sign": {"agree": 2, "disagree": 0}, "on_each_pair's_order": {"agree": 1, "disagree": 0}}, "r²SCAN against r²SCAN+rVV10": {"on_each_member's_sign": {"agree": 2, "disagree": 0}, "on_each_pair's_order": {"agree": 1, "disagree": 0}, "mean_difference": 0.15, "mean_absolute_difference_as_percent_of_the_mean_size": 7.7, "mean_absolute_difference_in_changes_between_members_as_percent_of_their_mean_size": 23.8}, "PBEsol against r²SCAN+rVV10": {"on_each_member's_sign": {"agree": 2, "disagree": 0}, "on_each_pair's_order": {"agree": 1, "disagree": 0}, "mean_difference": 0.06, "mean_absolute_difference_as_percent_of_the_mean_size": 3.1, "mean_absolute_difference_in_changes_between_members_as_percent_of_their_mean_size": 9.5}, "LDA against r²SCAN+rVV10": {"on_each_member's_sign": {"agree": 2, "disagree": 0}, "on_each_pair's_order": {"agree": 1, "disagree": 0}, "mean_difference": -0.09, "mean_absolute_difference_as_percent_of_the_mean_size": 4.6, "mean_absolute_difference_in_changes_between_members_as_percent_of_their_mean_size": 19.0}}}, {"quantity": "the polar phase's d33 with its plane clamped, in pm/V", "methods_and_checks": ["DFT, for one domain at 0 K, from structures that the learned potential PET-MAD proposed. Each functional has its own relaxations. Signs are for an axis along the polarisation, as counted from the fluorite structure. This quantity wasn't checked against measurements in HfO2 or ZrO2."], "members": [{"member": "n = 0 (Hf32O64)", "r²SCAN+rVV10": -2.49, "r²SCAN": -2.71, "PBEsol": -2.52, "LDA": -2.19}, {"member": "n = 2 (Hf30Si2O64)", "r²SCAN+rVV10": -8.47, "r²SCAN": -11.09, "PBEsol": -9.3, "LDA": -4.83}], "agreement": {"margin": 0.05, "all methods": {"on_each_member's_sign": {"agree": 2, "disagree": 0}, "on_each_pair's_order": {"agree": 1, "disagree": 0}}, "r²SCAN against r²SCAN+rVV10": {"on_each_member's_sign": {"agree": 2, "disagree": 0}, "on_each_pair's_order": {"agree": 1, "disagree": 0}, "mean_difference": -1.42, "mean_absolute_difference_as_percent_of_the_mean_size": 25.9, "mean_absolute_difference_in_changes_between_members_as_percent_of_their_mean_size": 40.1}, "PBEsol against r²SCAN+rVV10": {"on_each_member's_sign": {"agree": 2, "disagree": 0}, "on_each_pair's_order": {"agree": 1, "disagree": 0}, "mean_difference": -0.43, "mean_absolute_difference_as_percent_of_the_mean_size": 7.8, "mean_absolute_difference_in_changes_between_members_as_percent_of_their_mean_size": 13.4}, "LDA against r²SCAN+rVV10": {"on_each_member's_sign": {"agree": 2, "disagree": 0}, "on_each_pair's_order": {"agree": 1, "disagree": 0}, "mean_difference": 1.97, "mean_absolute_difference_as_percent_of_the_mean_size": 35.9, "mean_absolute_difference_in_changes_between_members_as_percent_of_their_mean_size": 55.9}}}, {"quantity": "the monoclinic phase's static permittivity normal to the film, with its long axis (when stress-free) at about 55° to the film's normal, its twofold axis at about 55° to the film's normal and the normal within its acute angle", "methods_and_checks": ["DFT, for one domain at 0 K, from structures that the learned potential PET-MAD proposed. Each functional has its own relaxations. Against measurements, the static permittivity of stress-free cells in r²SCAN+rVV10 had errors of −31 to +145% (8 values) in HfO2 and its alloys and −11 to +27% (6 values) in ZrO2 and its alloys."], "members": [{"member": "n = 0 (Hf32O64)", "note": "In every method the monoclinic cell lies 29 to 33% of the way from the pure phase to the tetragonal phase, so its permittivity can be far from an undistorted one's.", "r²SCAN+rVV10": 19.1, "r²SCAN": 19.5, "PBEsol": 19.9, "LDA": 19.1}, {"member": "n = 2 (Hf30Si2O64)", "note": "In every method the monoclinic cell lies 31 to 34% of the way from the pure phase to the tetragonal phase, so its permittivity can be far from an undistorted one's.", "r²SCAN+rVV10": 18.9, "r²SCAN": 19.3, "PBEsol": 19.8, "LDA": 18.8}], "agreement": {"margin": 0.2, "all methods": {"on_each_member's_sign": {"agree": 2, "disagree": 0}, "on_each_pair's_order": {"agree": 0, "disagree": 0, "too_close_to_tell": 1}}, "r²SCAN against r²SCAN+rVV10": {"on_each_member's_sign": {"agree": 2, "disagree": 0}, "on_each_pair's_order": {"agree": 0, "disagree": 0, "too_close_to_tell": 1}, "mean_difference": 0.4, "mean_absolute_difference_as_percent_of_the_mean_size": 2.1, "mean_absolute_difference_in_changes_between_members_as_percent_of_their_mean_size": 0.0}, "PBEsol against r²SCAN+rVV10": {"on_each_member's_sign": {"agree": 2, "disagree": 0}, "on_each_pair's_order": {"agree": 0, "disagree": 0, "too_close_to_tell": 1}, "mean_difference": 0.85, "mean_absolute_difference_as_percent_of_the_mean_size": 4.5, "mean_absolute_difference_in_changes_between_members_as_percent_of_their_mean_size": 50.0}, "LDA against r²SCAN+rVV10": {"on_each_member's_sign": {"agree": 2, "disagree": 0}, "on_each_pair's_order": {"agree": 0, "disagree": 0, "too_close_to_tell": 1}, "mean_difference": -0.05, "mean_absolute_difference_as_percent_of_the_mean_size": 0.3, "mean_absolute_difference_in_changes_between_members_as_percent_of_their_mean_size": 50.0}}}]}